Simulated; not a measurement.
{"formula": "AgCuHgSnTe4", "space_group": "I-4", "property": "surface energy and work function", "of": {"face": "(1 0 1)", "terminations": ["half a plane of Te, with Hg at 0.58 Å beneath it as cut", "half a plane of Te, with Ag at 0.83 Å, Te at 1.70 Å and Sn at 2.25 Å beneath it as cut"]}, "method": {"name": "r²SCAN+rVV10 on a slab", "program": "dft", "known_error": "In our r²SCAN tests, work functions were 0.2 eV too low on average and up to 0.7 (37 faces of 16 crystals), and five elements' mean surface energies within 21% of measurement; compounds' are untested."}, "notes": ["The surface stress is rough: in our test on one face of a metal, it went from 0.8 to 1.9 N/m with the mesh and the thickness.", "The cut leaves half of one plane on each side, and a face that ends in a whole plane can have very different values.", "The cut breaks 3.4 Ag–Te (2.76 Å), 3.4 Hg–Te (2.84 Å), 1.1 Cu–Te (2.55 Å) and 1.1 Sn–Te (2.80 Å) bonds per nm², for the two new faces together.", "The slab's two sides differ, so its energy and stress are their means, and any pair of numbers is in the order of the terminations.", "The slab is bare and stoichiometric. A learned potential (PET-OMat) chose its cut and starting positions, from which r²SCAN+rVV10 relaxed it, with its middle held. A reconstruction may have been missed, and no other thickness was tried.", "The values leave out spin–orbit coupling.", "The remaining notes are on the crystal's structure and ground state.", "r²SCAN+rVV10 puts Cu's and Ag's filled d levels too high, so such a compound's gap is typically 0.6 to 1.1 eV too narrow, and can close."], "caution": "Some of these results are doubtful; see the notes after them.", "values": {"mean_surface_energy_J_per_m2": 0.48, "work_function_eV": [4.87, 5.21], "mean_tensile_surface_stress_averaged_over_directions_N_per_m": 0.6, "outer_atoms_move_out_from_slab_middle_A": [{"Te": 0.05}, {"Te": -0.32}]}, "structure": {"cell": {"a": 6.367, "c": 12.411}, "sites": [["Ag", "2a", 0, 0, 0], ["Cu", "2b", 0, 0, 0.5], ["Hg", "2c", 0, 0.5, 0.25], ["Sn", "2d", 0, 0.5, 0.75], ["Te", "8g", 0.2331, 0.2397, 0.6133]], "relaxed_in": "r²SCAN+rVV10", "starting_structure": "a calculated one from the Open Quantum Materials Database", "slab": {"atoms": 48, "thickness_A": 17.0, "surface_cell": {"a": 7.67, "b": 11.83, "gamma": 101.6}}}, "ground_state": {"method": "r²SCAN+rVV10", "program": "dft", "energy_above_hull_meV_per_atom": 10, "magnetic_order": "none"}, "notes_on_the_results": {"notes": ["Relaxing forms new Ag–Sn bonds of 2.98 Å.", "It moves Hg atoms by up to 1.4 Å, so the values are of a face that has rearranged, and may no longer end as it was cut.", "Another cut of this face gives 0.42 J/m², as the mean of its two sides.", "Another cut of this face gives 0.51 J/m², as the mean of its two sides."]}, "run_times": {"this_property": ["The learned potential PET-OMat, first guess at the structure, which DFT may not use (8 atoms): 8 s on 4 vCPUs (AMD EPYC).", "The learned potential PET-OMat, screening and relaxations of candidate slabs, 3 runs (at most 112 atoms): from 68 s (1 face) to 3.8 min (14 faces) on 16 vCPUs, summing to 6.3 min.", "r²SCAN+rVV10 relaxation in a fixed cell, 7 runs (cell with vacuum): from 79 s (24 atoms, 20 k-points, 5 steps) to 8.9 min (48 atoms, 20 k-points, 12 steps) on 16 vCPUs (AMD EPYC), summing to 31 min.", "r²SCAN+rVV10 single point, 12 runs: from 52 s (8 atoms, 864 k-points) to 4.1 min (48 atoms, 40 k-points, cell with vacuum) on 16 vCPUs (AMD EPYC), summing to 30 min.", "r²SCAN+rVV10 single point with band energies, 4 runs (cell with vacuum): from 2.7 min (24 atoms, 72 k-points, bands at 20 k-points) to 5.4 min (48 atoms, 45 k-points, bands at 17 k-points) on 16 vCPUs (AMD EPYC), summing to 18 min.", "Together these used 23 vCPU-hours.", "These runs were for 7 cuts of its faces together."]}}